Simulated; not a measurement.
{"series": "Oxygen vacancies in amorphous In–Ta oxide (In:Ta = 5:1)", "what_changes": "the site, named by the metals about the O that was taken out", "about": "These values are gathered from the members' own records, and the series may have further members that aren't given here. A pair of members is compared in the methods that have both. The methods disagree on it if two put it in opposite orders, each by more than any stated margin, and it's otherwise too close to tell if one is within that margin. Signs are counted likewise. A percentage is null where the mean size is within the margin. Agreement between methods doesn't show that they're right.", "quantities": [{"quantity": "the level (+2/0) from the conduction edge, in eV", "methods_and_checks": ["Plane-wave PAW DFT, in periodic amorphous cells of 52 to 72 metal atoms that a learned potential quenched and r²SCAN relaxed. r²SCAN found the structures, and the hybrids are single points there. DD-PBE0 has 1/ε∞ of exact exchange, and HISS is a double range-separated hybrid. \"HSE06, relaxed\" is no single point, but has each structure converged again in HSE06. At each charge DFT relaxed starting structures about the site, and for a full shell that stayed there a learned potential proposed more. The lowest form at the site was taken, which needn't be the lowest in the cell. Where hops were searched, it then settled, step by step, into any lower minimum that it reaches with its electrons kept, either over less than 0.2 eV or, if that minimum is no hop away, by a way no higher than its lowest hop. Values are for the settled form unless they say otherwise. No search was made for single electrons on one or two Ta ions, which r²SCAN may not hold. A vacancy lies at that O site of the perfect film which is left over when all O are matched to those by the least movement, so it can move while trapped electrons stay on some of the same metals. An ionised one often settles at another site, and its main level then includes that move. Annealing, which wasn't done, would let an ionised one find lower sites and the glass close up further about it, and so raise its levels. Where no other start held two electrons, some moved metals or an O by 1 to 3 Å to make room for them, and how fast such a form arises is unknown. A formation energy has the Fermi level at the conduction edge, counts O from ½O₂ and H from ½H₂ at rest, and has Kumagai and Oba's correction for a charge's images. A level (q/q′) is the Fermi level at which those charges tie. Levels are counted from the same method's conduction edge in the perfect cell, with its atoms at rest, so a negative one is in the gap and a positive one in the band. A site that has no such form, as one that traps nothing, has no value. A random sample of defects was repeated, across some tens of amorphous oxides of In or Sn with various other cations. From each method's conduction edge, 136 levels lay on average 0.53 eV higher in r²SCAN than in the RPA with G₀W₀'s edge, and 0.38 higher in HSE06 (20 and 14% of G₀W₀'s gap). DD-PBE0's and HISS's differed from the RPA's by 2 and 4% of it (root mean squares), though their gaps are 19 and 23% wider. None of those was a one-electron level, or that of a hydroxyl's own search. Shallow forms may ionise in a larger cell. Nothing that this method gives for defects in this film has been checked against measurements. Against six measured amorphous oxides with Sn or Mg, HSE06's gaps were on average 31% too narrow, and HISS's and DD-PBE0's 12 and 15% off (root mean squares). What follows is of the same method in oxides of In, Ga and Zn alone. We found no measured thermodynamic level or formation energy of this defect in an amorphous film, so those and their trends with composition are unchecked. In crystalline ZnO, each method makes the vacancy deep, with no stable +1 charge, as is observed. Its filled level's depth there was 32% (1.0 eV) less than its absorption peak's energy in HSE06, which misses our bar of 0.8 eV, and 9 to 11% less in DD-PBE0 and HISS. With no bar set, 53 neutral vacancies' filled levels in amorphous InGaZnO₄ were compared with the mean optical depths of states in two sorts of transistor, which were put down to vacancies only by comparison with DFT. On average HSE06's were 17 and 31% too shallow, DD-PBE0's 36 and 13% too deep, and HISS's within 15%. HSE06's gap of amorphous InGaZnO₄ is 21% under measured ones, and DD-PBE0's and HISS's are 8 to 9% over."], "members": [{"member": "cell 1, site 140 (In2Ta)", "r²SCAN": 1.25, "HSE06": 1.15, "DD-PBE0": 0.85, "HISS": 0.95, "HSE06, relaxed": 1.13}, {"member": "cell 1, site 69 (In2Ta)", "note": "Its defect led to a lower form of the cell.", "r²SCAN": 0.3, "HSE06": 0.13, "DD-PBE0": -0.16, "HISS": -0.12, "HSE06, relaxed": 0.09}, {"member": "cell 2, site 78 (In3)", "r²SCAN": -0.21, "HSE06": -0.44, "DD-PBE0": -0.74, "HISS": -0.83, "HSE06, relaxed": -0.47}, {"member": "cell 2, site 88 (In3)", "note": "Its defect led to a lower form of the cell.", "r²SCAN": 0.05, "HSE06": -0.03, "DD-PBE0": -0.33, "HISS": -0.26, "HSE06, relaxed": -0.06}, {"member": "cell 3, site 96 (In2Ta2)", "note": "Its trapped form is shallow in r²SCAN.", "r²SCAN": 0.77, "HSE06": 0.59, "DD-PBE0": 0.3, "HISS": 0.29, "HSE06, relaxed": 0.52}, {"member": "cell 3, site 99 (In4)", "r²SCAN": 1.01, "HSE06": 0.84, "DD-PBE0": 0.55, "HISS": 0.62}, {"member": "cell 4, site 72 (In4)", "r²SCAN": 0.57, "HSE06": 0.46, "DD-PBE0": 0.16, "HISS": 0.22, "HSE06, relaxed": 0.43}, {"member": "cell 4, site 99 (In3Ta)", "r²SCAN": 0.47, "HSE06": 0.23, "DD-PBE0": -0.07, "HISS": -0.11, "HSE06, relaxed": 0.22}, {"member": "cell 5, site 101 (In2Ta)", "note": "Its defect led to a lower form of the cell.", "r²SCAN": 0.31, "HSE06": 0.2, "DD-PBE0": -0.11, "HISS": 0.02, "HSE06, relaxed": 0.15}, {"member": "cell 5, site 77 (In3)", "r²SCAN": -0.16, "HSE06": -0.42, "DD-PBE0": -0.71, "HISS": -0.76, "HSE06, relaxed": -0.47}, {"member": "cell 6, site 86 (In2Ta)", "note": "Its defect led to a lower form of the cell.", "r²SCAN": 1.32, "HSE06": 1.12, "DD-PBE0": 0.83, "HISS": 0.8, "HSE06, relaxed": 1.1}, {"member": "cell 6, site 93 (In2Ta)", "r²SCAN": 0.62, "HSE06": 0.55, "DD-PBE0": 0.26, "HISS": 0.42, "HSE06, relaxed": 0.52}], "agreement": {"margin": 0.05, "all methods": {"on_each_member's_sign": {"agree": 8, "disagree": 3, "too_close_to_tell": 1}, "on_each_pair's_order": {"agree": 59, "disagree": 3, "too_close_to_tell": 4}}, "HSE06 against r²SCAN": {"on_each_member's_sign": {"agree": 11, "disagree": 0, "too_close_to_tell": 1}, "on_each_pair's_order": {"agree": 60, "disagree": 0, "too_close_to_tell": 6}, "mean_difference": -0.16, "mean_absolute_difference_as_percent_of_the_mean_size": 27.3, "mean_absolute_difference_in_changes_between_members_as_percent_of_their_mean_size": 12.9}, "DD-PBE0 against r²SCAN": {"on_each_member's_sign": {"agree": 8, "disagree": 3, "too_close_to_tell": 1}, "on_each_pair's_order": {"agree": 60, "disagree": 0, "too_close_to_tell": 6}, "mean_difference": -0.456, "mean_absolute_difference_as_percent_of_the_mean_size": 77.7, "mean_absolute_difference_in_changes_between_members_as_percent_of_their_mean_size": 12.6}, "HISS against r²SCAN": {"on_each_member's_sign": {"agree": 8, "disagree": 2, "too_close_to_tell": 2}, "on_each_pair's_order": {"agree": 59, "disagree": 3, "too_close_to_tell": 4}, "mean_difference": -0.422, "mean_absolute_difference_as_percent_of_the_mean_size": 71.9, "mean_absolute_difference_in_changes_between_members_as_percent_of_their_mean_size": 27.4}, "HSE06, relaxed against r²SCAN": {"on_each_member's_sign": {"agree": 10, "disagree": 0, "too_close_to_tell": 1}, "on_each_pair's_order": {"agree": 50, "disagree": 0, "too_close_to_tell": 5}, "mean_difference": -0.194, "mean_absolute_difference_as_percent_of_the_mean_size": 35.3, "mean_absolute_difference_in_changes_between_members_as_percent_of_their_mean_size": 14.2}}}, {"quantity": "the level (+2/0) from the conduction edge once each charge has made the most downhill of its lowest few hops, if any, in eV", "methods_and_checks": ["Plane-wave PAW DFT, in periodic amorphous cells of 52 to 72 metal atoms that a learned potential quenched and r²SCAN relaxed. r²SCAN found the structures, and the hybrids are single points there. DD-PBE0 has 1/ε∞ of exact exchange, and HISS is a double range-separated hybrid. \"HSE06, relaxed\" is no single point, but has each structure converged again in HSE06. At each charge DFT relaxed starting structures about the site, and for a full shell that stayed there a learned potential proposed more. The lowest form at the site was taken, which needn't be the lowest in the cell. Where hops were searched, it then settled, step by step, into any lower minimum that it reaches with its electrons kept, either over less than 0.2 eV or, if that minimum is no hop away, by a way no higher than its lowest hop. Values are for the settled form unless they say otherwise. No search was made for single electrons on one or two Ta ions, which r²SCAN may not hold. A vacancy lies at that O site of the perfect film which is left over when all O are matched to those by the least movement, so it can move while trapped electrons stay on some of the same metals. An ionised one often settles at another site, and its main level then includes that move. Annealing, which wasn't done, would let an ionised one find lower sites and the glass close up further about it, and so raise its levels. Where no other start held two electrons, some moved metals or an O by 1 to 3 Å to make room for them, and how fast such a form arises is unknown. A formation energy has the Fermi level at the conduction edge, counts O from ½O₂ and H from ½H₂ at rest, and has Kumagai and Oba's correction for a charge's images. A level (q/q′) is the Fermi level at which those charges tie. Levels are counted from the same method's conduction edge in the perfect cell, with its atoms at rest, so a negative one is in the gap and a positive one in the band. A site that has no such form, as one that traps nothing, has no value. A random sample of defects was repeated, across some tens of amorphous oxides of In or Sn with various other cations. From each method's conduction edge, 136 levels lay on average 0.53 eV higher in r²SCAN than in the RPA with G₀W₀'s edge, and 0.38 higher in HSE06 (20 and 14% of G₀W₀'s gap). DD-PBE0's and HISS's differed from the RPA's by 2 and 4% of it (root mean squares), though their gaps are 19 and 23% wider. None of those was a one-electron level, or that of a hydroxyl's own search. Shallow forms may ionise in a larger cell. Nothing that this method gives for defects in this film has been checked against measurements. Against six measured amorphous oxides with Sn or Mg, HSE06's gaps were on average 31% too narrow, and HISS's and DD-PBE0's 12 and 15% off (root mean squares). What follows is of the same method in oxides of In, Ga and Zn alone. We found no measured thermodynamic level or formation energy of this defect in an amorphous film, so those and their trends with composition are unchecked. In crystalline ZnO, each method makes the vacancy deep, with no stable +1 charge, as is observed. Its filled level's depth there was 32% (1.0 eV) less than its absorption peak's energy in HSE06, which misses our bar of 0.8 eV, and 9 to 11% less in DD-PBE0 and HISS. With no bar set, 53 neutral vacancies' filled levels in amorphous InGaZnO₄ were compared with the mean optical depths of states in two sorts of transistor, which were put down to vacancies only by comparison with DFT. On average HSE06's were 17 and 31% too shallow, DD-PBE0's 36 and 13% too deep, and HISS's within 15%. HSE06's gap of amorphous InGaZnO₄ is 21% under measured ones, and DD-PBE0's and HISS's are 8 to 9% over."], "members": [{"member": "cell 1, site 140 (In2Ta)", "r²SCAN": 1.39, "HSE06": 1.3, "DD-PBE0": 0.99, "HISS": 1.09, "HSE06, relaxed": 1.26}, {"member": "cell 1, site 69 (In2Ta)", "note": "Its defect led to a lower form of the cell.", "r²SCAN": 0.3, "HSE06": 0.13, "DD-PBE0": -0.16, "HISS": -0.12, "HSE06, relaxed": 0.09}, {"member": "cell 2, site 78 (In3)", "r²SCAN": -0.2, "HSE06": -0.4, "DD-PBE0": -0.7, "HISS": -0.77, "HSE06, relaxed": -0.44}, {"member": "cell 2, site 88 (In3)", "note": "Its defect led to a lower form of the cell.", "r²SCAN": 0.05, "HSE06": -0.03, "DD-PBE0": -0.33, "HISS": -0.26, "HSE06, relaxed": -0.06}, {"member": "cell 3, site 96 (In2Ta2)", "note": "Its trapped form is shallow in r²SCAN.", "r²SCAN": 0.77, "HSE06": 0.59, "DD-PBE0": 0.3, "HISS": 0.29, "HSE06, relaxed": 0.52}, {"member": "cell 3, site 99 (In4)", "r²SCAN": 1.12, "HSE06": 0.86, "DD-PBE0": 0.57, "HISS": 0.51}, {"member": "cell 4, site 72 (In4)", "r²SCAN": 0.5, "HSE06": 0.39, "DD-PBE0": 0.08, "HISS": 0.14, "HSE06, relaxed": 0.36}, {"member": "cell 4, site 99 (In3Ta)", "r²SCAN": 0.56, "HSE06": 0.37, "DD-PBE0": 0.07, "HISS": 0.07, "HSE06, relaxed": 0.34}, {"member": "cell 5, site 101 (In2Ta)", "note": "Its defect led to a lower form of the cell.", "r²SCAN": 0.61, "HSE06": 0.48, "DD-PBE0": 0.18, "HISS": 0.29, "HSE06, relaxed": 0.44}, {"member": "cell 5, site 77 (In3)", "r²SCAN": 0.0, "HSE06": -0.35, "DD-PBE0": -0.63, "HISS": -0.81, "HSE06, relaxed": -0.4}, {"member": "cell 6, site 86 (In2Ta)", "note": "Its defect led to a lower form of the cell.", "r²SCAN": 1.55, "HSE06": 1.38, "DD-PBE0": 1.09, "HISS": 1.15}, {"member": "cell 6, site 93 (In2Ta)", "r²SCAN": 0.62, "HSE06": 0.55, "DD-PBE0": 0.26, "HISS": 0.42, "HSE06, relaxed": 0.52}], "agreement": {"margin": 0.05, "all methods": {"on_each_member's_sign": {"agree": 9, "disagree": 1, "too_close_to_tell": 2}, "on_each_pair's_order": {"agree": 59, "disagree": 2, "too_close_to_tell": 5}}, "HSE06 against r²SCAN": {"on_each_member's_sign": {"agree": 10, "disagree": 0, "too_close_to_tell": 2}, "on_each_pair's_order": {"agree": 60, "disagree": 0, "too_close_to_tell": 6}, "mean_difference": -0.167, "mean_absolute_difference_as_percent_of_the_mean_size": 26.1, "mean_absolute_difference_in_changes_between_members_as_percent_of_their_mean_size": 14.3}, "DD-PBE0 against r²SCAN": {"on_each_member's_sign": {"agree": 9, "disagree": 1, "too_close_to_tell": 2}, "on_each_pair's_order": {"agree": 61, "disagree": 0, "too_close_to_tell": 5}, "mean_difference": -0.462, "mean_absolute_difference_as_percent_of_the_mean_size": 72.4, "mean_absolute_difference_in_changes_between_members_as_percent_of_their_mean_size": 13.5}, "HISS against r²SCAN": {"on_each_member's_sign": {"agree": 9, "disagree": 1, "too_close_to_tell": 2}, "on_each_pair's_order": {"agree": 59, "disagree": 2, "too_close_to_tell": 5}, "mean_difference": -0.439, "mean_absolute_difference_as_percent_of_the_mean_size": 68.7, "mean_absolute_difference_in_changes_between_members_as_percent_of_their_mean_size": 29.9}, "HSE06, relaxed against r²SCAN": {"on_each_member's_sign": {"agree": 8, "disagree": 0, "too_close_to_tell": 2}, "on_each_pair's_order": {"agree": 39, "disagree": 0, "too_close_to_tell": 6}, "mean_difference": -0.197, "mean_absolute_difference_as_percent_of_the_mean_size": 39.4, "mean_absolute_difference_in_changes_between_members_as_percent_of_their_mean_size": 19.2}}}, {"quantity": "the level (+2/0) from the conduction edge with both charges at the chosen site, before any settling elsewhere, in eV", "methods_and_checks": ["Plane-wave PAW DFT, in periodic amorphous cells of 52 to 72 metal atoms that a learned potential quenched and r²SCAN relaxed. r²SCAN found the structures, and the hybrids are single points there. DD-PBE0 has 1/ε∞ of exact exchange, and HISS is a double range-separated hybrid. \"HSE06, relaxed\" is no single point, but has each structure converged again in HSE06. At each charge DFT relaxed starting structures about the site, and for a full shell that stayed there a learned potential proposed more. The lowest form at the site was taken, which needn't be the lowest in the cell. Where hops were searched, it then settled, step by step, into any lower minimum that it reaches with its electrons kept, either over less than 0.2 eV or, if that minimum is no hop away, by a way no higher than its lowest hop. Values are for the settled form unless they say otherwise. No search was made for single electrons on one or two Ta ions, which r²SCAN may not hold. A vacancy lies at that O site of the perfect film which is left over when all O are matched to those by the least movement, so it can move while trapped electrons stay on some of the same metals. An ionised one often settles at another site, and its main level then includes that move. Annealing, which wasn't done, would let an ionised one find lower sites and the glass close up further about it, and so raise its levels. Where no other start held two electrons, some moved metals or an O by 1 to 3 Å to make room for them, and how fast such a form arises is unknown. A formation energy has the Fermi level at the conduction edge, counts O from ½O₂ and H from ½H₂ at rest, and has Kumagai and Oba's correction for a charge's images. A level (q/q′) is the Fermi level at which those charges tie. Levels are counted from the same method's conduction edge in the perfect cell, with its atoms at rest, so a negative one is in the gap and a positive one in the band. A site that has no such form, as one that traps nothing, has no value. A random sample of defects was repeated, across some tens of amorphous oxides of In or Sn with various other cations. From each method's conduction edge, 136 levels lay on average 0.53 eV higher in r²SCAN than in the RPA with G₀W₀'s edge, and 0.38 higher in HSE06 (20 and 14% of G₀W₀'s gap). DD-PBE0's and HISS's differed from the RPA's by 2 and 4% of it (root mean squares), though their gaps are 19 and 23% wider. None of those was a one-electron level, or that of a hydroxyl's own search. Shallow forms may ionise in a larger cell. Nothing that this method gives for defects in this film has been checked against measurements. Against six measured amorphous oxides with Sn or Mg, HSE06's gaps were on average 31% too narrow, and HISS's and DD-PBE0's 12 and 15% off (root mean squares). What follows is of the same method in oxides of In, Ga and Zn alone. We found no measured thermodynamic level or formation energy of this defect in an amorphous film, so those and their trends with composition are unchecked. In crystalline ZnO, each method makes the vacancy deep, with no stable +1 charge, as is observed. Its filled level's depth there was 32% (1.0 eV) less than its absorption peak's energy in HSE06, which misses our bar of 0.8 eV, and 9 to 11% less in DD-PBE0 and HISS. With no bar set, 53 neutral vacancies' filled levels in amorphous InGaZnO₄ were compared with the mean optical depths of states in two sorts of transistor, which were put down to vacancies only by comparison with DFT. On average HSE06's were 17 and 31% too shallow, DD-PBE0's 36 and 13% too deep, and HISS's within 15%. HSE06's gap of amorphous InGaZnO₄ is 21% under measured ones, and DD-PBE0's and HISS's are 8 to 9% over."], "members": [{"member": "cell 1, site 140 (In2Ta)", "r²SCAN": -0.03, "HSE06": -0.11, "DD-PBE0": -0.41, "HISS": -0.34, "HSE06, relaxed": -0.14}, {"member": "cell 1, site 69 (In2Ta)", "note": "Its defect led to a lower form of the cell.", "r²SCAN": 0.27, "HSE06": 0.06, "DD-PBE0": -0.24, "HISS": -0.25, "HSE06, relaxed": 0.01}, {"member": "cell 2, site 78 (In3)", "r²SCAN": -0.21, "HSE06": -0.44, "DD-PBE0": -0.74, "HISS": -0.83, "HSE06, relaxed": -0.47}, {"member": "cell 2, site 88 (In3)", "note": "Its defect led to a lower form of the cell.", "r²SCAN": 0.05, "HSE06": -0.03, "DD-PBE0": -0.33, "HISS": -0.26, "HSE06, relaxed": -0.06}, {"member": "cell 3, site 99 (In4)", "r²SCAN": 0.25, "HSE06": 0.15, "DD-PBE0": -0.15, "HISS": -0.06}, {"member": "cell 4, site 72 (In4)", "r²SCAN": 0.01, "HSE06": -0.24, "DD-PBE0": -0.53, "HISS": -0.63}, {"member": "cell 4, site 99 (In3Ta)", "r²SCAN": 0.34, "HSE06": 0.13, "DD-PBE0": -0.17, "HISS": -0.24, "HSE06, relaxed": 0.1}, {"member": "cell 5, site 101 (In2Ta)", "note": "Its defect led to a lower form of the cell.", "r²SCAN": -0.26, "HSE06": -0.44, "DD-PBE0": -0.75, "HISS": -0.77, "HSE06, relaxed": -0.43}, {"member": "cell 5, site 77 (In3)", "r²SCAN": -0.16, "HSE06": -0.42, "DD-PBE0": -0.71, "HISS": -0.76, "HSE06, relaxed": -0.47}, {"member": "cell 6, site 86 (In2Ta)", "note": "Its defect led to a lower form of the cell.", "r²SCAN": 0.86, "HSE06": 0.76, "DD-PBE0": 0.46, "HISS": 0.5, "HSE06, relaxed": 0.74}], "agreement": {"margin": 0.05, "all methods": {"on_each_member's_sign": {"agree": 4, "disagree": 3, "too_close_to_tell": 3}, "on_each_pair's_order": {"agree": 35, "disagree": 1, "too_close_to_tell": 9}}, "HSE06 against r²SCAN": {"on_each_member's_sign": {"agree": 7, "disagree": 0, "too_close_to_tell": 3}, "on_each_pair's_order": {"agree": 38, "disagree": 0, "too_close_to_tell": 7}, "mean_difference": -0.17, "mean_absolute_difference_as_percent_of_the_mean_size": 69.7, "mean_absolute_difference_in_changes_between_members_as_percent_of_their_mean_size": 22.5}, "DD-PBE0 against r²SCAN": {"on_each_member's_sign": {"agree": 4, "disagree": 3, "too_close_to_tell": 3}, "on_each_pair's_order": {"agree": 38, "disagree": 0, "too_close_to_tell": 7}, "mean_difference": -0.469, "mean_absolute_difference_as_percent_of_the_mean_size": 192.2, "mean_absolute_difference_in_changes_between_members_as_percent_of_their_mean_size": 21.5}, "HISS against r²SCAN": {"on_each_member's_sign": {"agree": 4, "disagree": 3, "too_close_to_tell": 3}, "on_each_pair's_order": {"agree": 35, "disagree": 1, "too_close_to_tell": 9}, "mean_difference": -0.476, "mean_absolute_difference_as_percent_of_the_mean_size": 195.1, "mean_absolute_difference_in_changes_between_members_as_percent_of_their_mean_size": 42.8}, "HSE06, relaxed against r²SCAN": {"on_each_member's_sign": {"agree": 5, "disagree": 0, "too_close_to_tell": 3}, "on_each_pair's_order": {"agree": 25, "disagree": 0, "too_close_to_tell": 3}, "mean_difference": -0.198, "mean_absolute_difference_as_percent_of_the_mean_size": 72.5, "mean_absolute_difference_in_changes_between_members_as_percent_of_their_mean_size": 22.1}}}, {"quantity": "the formation energy at charge +2, in eV", "methods_and_checks": ["Plane-wave PAW DFT, in periodic amorphous cells of 52 to 72 metal atoms that a learned potential quenched and r²SCAN relaxed. r²SCAN found the structures, and the hybrids are single points there. DD-PBE0 has 1/ε∞ of exact exchange, and HISS is a double range-separated hybrid. \"HSE06, relaxed\" is no single point, but has each structure converged again in HSE06. At each charge DFT relaxed starting structures about the site, and for a full shell that stayed there a learned potential proposed more. The lowest form at the site was taken, which needn't be the lowest in the cell. Where hops were searched, it then settled, step by step, into any lower minimum that it reaches with its electrons kept, either over less than 0.2 eV or, if that minimum is no hop away, by a way no higher than its lowest hop. Values are for the settled form unless they say otherwise. No search was made for single electrons on one or two Ta ions, which r²SCAN may not hold. A vacancy lies at that O site of the perfect film which is left over when all O are matched to those by the least movement, so it can move while trapped electrons stay on some of the same metals. An ionised one often settles at another site, and its main level then includes that move. Annealing, which wasn't done, would let an ionised one find lower sites and the glass close up further about it, and so raise its levels. Where no other start held two electrons, some moved metals or an O by 1 to 3 Å to make room for them, and how fast such a form arises is unknown. A formation energy has the Fermi level at the conduction edge, counts O from ½O₂ and H from ½H₂ at rest, and has Kumagai and Oba's correction for a charge's images. A level (q/q′) is the Fermi level at which those charges tie. Levels are counted from the same method's conduction edge in the perfect cell, with its atoms at rest, so a negative one is in the gap and a positive one in the band. A site that has no such form, as one that traps nothing, has no value. A random sample of defects was repeated, across some tens of amorphous oxides of In or Sn with various other cations. From each method's conduction edge, 136 levels lay on average 0.53 eV higher in r²SCAN than in the RPA with G₀W₀'s edge, and 0.38 higher in HSE06 (20 and 14% of G₀W₀'s gap). DD-PBE0's and HISS's differed from the RPA's by 2 and 4% of it (root mean squares), though their gaps are 19 and 23% wider. None of those was a one-electron level, or that of a hydroxyl's own search. Shallow forms may ionise in a larger cell. Nothing that this method gives for defects in this film has been checked against measurements. Against six measured amorphous oxides with Sn or Mg, HSE06's gaps were on average 31% too narrow, and HISS's and DD-PBE0's 12 and 15% off (root mean squares). What follows is of the same method in oxides of In, Ga and Zn alone. We found no measured thermodynamic level or formation energy of this defect in an amorphous film, so those and their trends with composition are unchecked. In crystalline ZnO, each method makes the vacancy deep, with no stable +1 charge, as is observed. Its filled level's depth there was 32% (1.0 eV) less than its absorption peak's energy in HSE06, which misses our bar of 0.8 eV, and 9 to 11% less in DD-PBE0 and HISS. With no bar set, 53 neutral vacancies' filled levels in amorphous InGaZnO₄ were compared with the mean optical depths of states in two sorts of transistor, which were put down to vacancies only by comparison with DFT. On average HSE06's were 17 and 31% too shallow, DD-PBE0's 36 and 13% too deep, and HISS's within 15%. HSE06's gap of amorphous InGaZnO₄ is 21% under measured ones, and DD-PBE0's and HISS's are 8 to 9% over."], "members": [{"member": "cell 1, site 140 (In2Ta)", "note": "Its own metals are In3.", "r²SCAN": 1.78, "HSE06": 2.06, "DD-PBE0": 2.65, "HISS": 3.19, "HSE06, relaxed": 2.1}, {"member": "cell 1, site 69 (In2Ta)", "note": "Its own metals are In3Ta. Its defect led to a lower form of the cell.", "r²SCAN": 2.74, "HSE06": 2.87, "DD-PBE0": 3.47, "HISS": 3.89, "HSE06, relaxed": 2.94}, {"member": "cell 2, site 78 (In3)", "r²SCAN": 3.24, "HSE06": 3.42, "DD-PBE0": 4.02, "HISS": 4.63, "HSE06, relaxed": 3.43}, {"member": "cell 2, site 88 (In3)", "note": "Its defect led to a lower form of the cell.", "r²SCAN": 2.73, "HSE06": 2.68, "DD-PBE0": 3.28, "HISS": 3.54, "HSE06, relaxed": 2.73}, {"member": "cell 3, site 96 (In2Ta2)", "note": "Its own metals are In2Ta.", "r²SCAN": 1.64, "HSE06": 1.84, "DD-PBE0": 2.44, "HISS": 2.99, "HSE06, relaxed": 2.0}, {"member": "cell 3, site 99 (In4)", "note": "Its own metals are In3Ta.", "r²SCAN": 1.87, "HSE06": 1.92, "DD-PBE0": 2.52, "HISS": 2.83, "HSE06, relaxed": 2.03}, {"member": "cell 4, site 72 (In4)", "note": "Its own metals are In2Ta.", "r²SCAN": 2.33, "HSE06": 2.31, "DD-PBE0": 2.92, "HISS": 3.25, "HSE06, relaxed": 2.36}, {"member": "cell 4, site 99 (In3Ta)", "note": "Its own metals are In2Ta.", "r²SCAN": 3.46, "HSE06": 3.56, "DD-PBE0": 4.16, "HISS": 4.57, "HSE06, relaxed": 3.57}, {"member": "cell 5, site 101 (In2Ta)", "note": "Its defect led to a lower form of the cell.", "r²SCAN": 3.15, "HSE06": 3.24, "DD-PBE0": 3.85, "HISS": 4.23, "HSE06, relaxed": 3.35}, {"member": "cell 5, site 77 (In3)", "r²SCAN": 3.73, "HSE06": 4.03, "DD-PBE0": 4.61, "HISS": 5.15, "HSE06, relaxed": 4.13}, {"member": "cell 6, site 86 (In2Ta)", "note": "Its own metals are In3Ta. Its defect led to a lower form of the cell.", "r²SCAN": 1.92, "HSE06": 1.96, "DD-PBE0": 2.56, "HISS": 2.94, "HSE06, relaxed": 2.0}, {"member": "cell 6, site 93 (In2Ta)", "note": "Its own metals are In4.", "r²SCAN": 2.34, "HSE06": 2.2, "DD-PBE0": 2.82, "HISS": 2.98, "HSE06, relaxed": 2.26}], "agreement": {"margin": 0.05, "all methods": {"on_each_member's_sign": {"agree": 12, "disagree": 0}, "on_each_pair's_order": {"agree": 55, "disagree": 5, "too_close_to_tell": 6}}, "HSE06 against r²SCAN": {"on_each_member's_sign": {"agree": 12, "disagree": 0}, "on_each_pair's_order": {"agree": 61, "disagree": 2, "too_close_to_tell": 3}, "mean_difference": 0.0967, "mean_absolute_difference_as_percent_of_the_mean_size": 5.1, "mean_absolute_difference_in_changes_between_members_as_percent_of_their_mean_size": 18.6}, "DD-PBE0 against r²SCAN": {"on_each_member's_sign": {"agree": 12, "disagree": 0}, "on_each_pair's_order": {"agree": 61, "disagree": 2, "too_close_to_tell": 3}, "mean_difference": 0.697, "mean_absolute_difference_as_percent_of_the_mean_size": 27.1, "mean_absolute_difference_in_changes_between_members_as_percent_of_their_mean_size": 17.5}, "HISS against r²SCAN": {"on_each_member's_sign": {"agree": 12, "disagree": 0}, "on_each_pair's_order": {"agree": 55, "disagree": 5, "too_close_to_tell": 6}, "mean_difference": 1.11, "mean_absolute_difference_as_percent_of_the_mean_size": 42.9, "mean_absolute_difference_in_changes_between_members_as_percent_of_their_mean_size": 35.4}, "HSE06, relaxed against r²SCAN": {"on_each_member's_sign": {"agree": 12, "disagree": 0}, "on_each_pair's_order": {"agree": 59, "disagree": 2, "too_close_to_tell": 5}, "mean_difference": 0.164, "mean_absolute_difference_as_percent_of_the_mean_size": 6.9, "mean_absolute_difference_in_changes_between_members_as_percent_of_their_mean_size": 20.6}}}, {"quantity": "the formation energy at charge 0, in eV", "methods_and_checks": ["Plane-wave PAW DFT, in periodic amorphous cells of 52 to 72 metal atoms that a learned potential quenched and r²SCAN relaxed. r²SCAN found the structures, and the hybrids are single points there. DD-PBE0 has 1/ε∞ of exact exchange, and HISS is a double range-separated hybrid. \"HSE06, relaxed\" is no single point, but has each structure converged again in HSE06. At each charge DFT relaxed starting structures about the site, and for a full shell that stayed there a learned potential proposed more. The lowest form at the site was taken, which needn't be the lowest in the cell. Where hops were searched, it then settled, step by step, into any lower minimum that it reaches with its electrons kept, either over less than 0.2 eV or, if that minimum is no hop away, by a way no higher than its lowest hop. Values are for the settled form unless they say otherwise. No search was made for single electrons on one or two Ta ions, which r²SCAN may not hold. A vacancy lies at that O site of the perfect film which is left over when all O are matched to those by the least movement, so it can move while trapped electrons stay on some of the same metals. An ionised one often settles at another site, and its main level then includes that move. Annealing, which wasn't done, would let an ionised one find lower sites and the glass close up further about it, and so raise its levels. Where no other start held two electrons, some moved metals or an O by 1 to 3 Å to make room for them, and how fast such a form arises is unknown. A formation energy has the Fermi level at the conduction edge, counts O from ½O₂ and H from ½H₂ at rest, and has Kumagai and Oba's correction for a charge's images. A level (q/q′) is the Fermi level at which those charges tie. Levels are counted from the same method's conduction edge in the perfect cell, with its atoms at rest, so a negative one is in the gap and a positive one in the band. A site that has no such form, as one that traps nothing, has no value. A random sample of defects was repeated, across some tens of amorphous oxides of In or Sn with various other cations. From each method's conduction edge, 136 levels lay on average 0.53 eV higher in r²SCAN than in the RPA with G₀W₀'s edge, and 0.38 higher in HSE06 (20 and 14% of G₀W₀'s gap). DD-PBE0's and HISS's differed from the RPA's by 2 and 4% of it (root mean squares), though their gaps are 19 and 23% wider. None of those was a one-electron level, or that of a hydroxyl's own search. Shallow forms may ionise in a larger cell. Nothing that this method gives for defects in this film has been checked against measurements. Against six measured amorphous oxides with Sn or Mg, HSE06's gaps were on average 31% too narrow, and HISS's and DD-PBE0's 12 and 15% off (root mean squares). What follows is of the same method in oxides of In, Ga and Zn alone. We found no measured thermodynamic level or formation energy of this defect in an amorphous film, so those and their trends with composition are unchecked. In crystalline ZnO, each method makes the vacancy deep, with no stable +1 charge, as is observed. Its filled level's depth there was 32% (1.0 eV) less than its absorption peak's energy in HSE06, which misses our bar of 0.8 eV, and 9 to 11% less in DD-PBE0 and HISS. With no bar set, 53 neutral vacancies' filled levels in amorphous InGaZnO₄ were compared with the mean optical depths of states in two sorts of transistor, which were put down to vacancies only by comparison with DFT. On average HSE06's were 17 and 31% too shallow, DD-PBE0's 36 and 13% too deep, and HISS's within 15%. HSE06's gap of amorphous InGaZnO₄ is 21% under measured ones, and DD-PBE0's and HISS's are 8 to 9% over."], "members": [{"member": "cell 1, site 140 (In2Ta)", "r²SCAN": 4.28, "HSE06": 4.36, "DD-PBE0": 4.34, "HISS": 5.1, "HSE06, relaxed": 4.36}, {"member": "cell 1, site 69 (In2Ta)", "note": "Its defect led to a lower form of the cell.", "r²SCAN": 3.34, "HSE06": 3.14, "DD-PBE0": 3.15, "HISS": 3.65, "HSE06, relaxed": 3.11}, {"member": "cell 2, site 78 (In3)", "r²SCAN": 2.82, "HSE06": 2.54, "DD-PBE0": 2.55, "HISS": 2.96, "HSE06, relaxed": 2.5}, {"member": "cell 2, site 88 (In3)", "note": "Its defect led to a lower form of the cell.", "r²SCAN": 2.83, "HSE06": 2.61, "DD-PBE0": 2.62, "HISS": 3.03, "HSE06, relaxed": 2.6}, {"member": "cell 3, site 96 (In2Ta2)", "note": "Its trapped form is shallow in r²SCAN.", "r²SCAN": 3.17, "HSE06": 3.02, "DD-PBE0": 3.03, "HISS": 3.57, "HSE06, relaxed": 3.03}, {"member": "cell 3, site 99 (In4)", "r²SCAN": 3.89, "HSE06": 3.61, "DD-PBE0": 3.62, "HISS": 4.07}, {"member": "cell 4, site 72 (In4)", "r²SCAN": 3.46, "HSE06": 3.24, "DD-PBE0": 3.24, "HISS": 3.69, "HSE06, relaxed": 3.22}, {"member": "cell 4, site 99 (In3Ta)", "r²SCAN": 4.39, "HSE06": 4.02, "DD-PBE0": 4.03, "HISS": 4.35, "HSE06, relaxed": 4.01}, {"member": "cell 5, site 101 (In2Ta)", "note": "Its defect led to a lower form of the cell.", "r²SCAN": 3.77, "HSE06": 3.64, "DD-PBE0": 3.63, "HISS": 4.27, "HSE06, relaxed": 3.65}, {"member": "cell 5, site 77 (In3)", "r²SCAN": 3.42, "HSE06": 3.18, "DD-PBE0": 3.19, "HISS": 3.63, "HSE06, relaxed": 3.19}, {"member": "cell 6, site 86 (In2Ta)", "note": "Its defect led to a lower form of the cell.", "r²SCAN": 4.55, "HSE06": 4.21, "DD-PBE0": 4.22, "HISS": 4.55, "HSE06, relaxed": 4.2}, {"member": "cell 6, site 93 (In2Ta)", "r²SCAN": 3.57, "HSE06": 3.31, "DD-PBE0": 3.33, "HISS": 3.82, "HSE06, relaxed": 3.3}], "agreement": {"margin": 0.05, "all methods": {"on_each_member's_sign": {"agree": 12, "disagree": 0}, "on_each_pair's_order": {"agree": 59, "disagree": 3, "too_close_to_tell": 4}}, "HSE06 against r²SCAN": {"on_each_member's_sign": {"agree": 12, "disagree": 0}, "on_each_pair's_order": {"agree": 60, "disagree": 2, "too_close_to_tell": 4}, "mean_difference": -0.217, "mean_absolute_difference_as_percent_of_the_mean_size": 6.4, "mean_absolute_difference_in_changes_between_members_as_percent_of_their_mean_size": 18.5}, "DD-PBE0 against r²SCAN": {"on_each_member's_sign": {"agree": 12, "disagree": 0}, "on_each_pair's_order": {"agree": 60, "disagree": 2, "too_close_to_tell": 4}, "mean_difference": -0.212, "mean_absolute_difference_as_percent_of_the_mean_size": 6.1, "mean_absolute_difference_in_changes_between_members_as_percent_of_their_mean_size": 17.3}, "HISS against r²SCAN": {"on_each_member's_sign": {"agree": 12, "disagree": 0}, "on_each_pair's_order": {"agree": 59, "disagree": 3, "too_close_to_tell": 4}, "mean_difference": 0.267, "mean_absolute_difference_as_percent_of_the_mean_size": 7.5, "mean_absolute_difference_in_changes_between_members_as_percent_of_their_mean_size": 37.1}, "HSE06, relaxed against r²SCAN": {"on_each_member's_sign": {"agree": 11, "disagree": 0}, "on_each_pair's_order": {"agree": 51, "disagree": 2, "too_close_to_tell": 2}, "mean_difference": -0.221, "mean_absolute_difference_as_percent_of_the_mean_size": 6.5, "mean_absolute_difference_in_changes_between_members_as_percent_of_their_mean_size": 20.0}}}, {"quantity": "the barrier of the lowest hop found at charge +2 (the vacancy moves), in eV", "methods_and_checks": ["Plane-wave PAW DFT, in periodic amorphous cells of 52 to 72 metal atoms that a learned potential quenched and r²SCAN relaxed. r²SCAN found the structures, and the hybrids are single points there. DD-PBE0 has 1/ε∞ of exact exchange, and HISS is a double range-separated hybrid. \"HSE06, relaxed\" is no single point, but has each structure converged again in HSE06. At each charge DFT relaxed starting structures about the site, and for a full shell that stayed there a learned potential proposed more. The lowest form at the site was taken, which needn't be the lowest in the cell. Where hops were searched, it then settled, step by step, into any lower minimum that it reaches with its electrons kept, either over less than 0.2 eV or, if that minimum is no hop away, by a way no higher than its lowest hop. Values are for the settled form unless they say otherwise. No search was made for single electrons on one or two Ta ions, which r²SCAN may not hold. A vacancy lies at that O site of the perfect film which is left over when all O are matched to those by the least movement, so it can move while trapped electrons stay on some of the same metals. An ionised one often settles at another site, and its main level then includes that move. Annealing, which wasn't done, would let an ionised one find lower sites and the glass close up further about it, and so raise its levels. Where no other start held two electrons, some moved metals or an O by 1 to 3 Å to make room for them, and how fast such a form arises is unknown. A hop moves an O or H by over 1.5 Å to another site, or changes what an H is bonded to. It keeps any trapped electrons at every minimum and saddle on its way, and in r²SCAN has a barrier back of at least 0.15 eV. Its barrier is r²SCAN's highest saddle over the start, with no zero-point energy or correction for images. Where it has several, those within 0.1 eV of that one were tested too, and some lower ones, as where its prefactor is large. Its rate adds the waiting time over any of them that lengthens the wait by a quarter or more in some method. An untested one may still be the slowest. A rate is along that one way, and counts no time in any minimum but the start. A hop's end may fall further. A single hop may be undone, so these aren't the activation energies of diffusion. A hop is a site's lowest of its sort in r²SCAN, even where the defect would sooner ionise. A site has no value where none of that sort was converged, and may have none where its search suggests a lower one, so those that have one needn't be typical. Nor has it one in a method in which the hop is shallow, with a filled level at its start or a counted saddle over the conduction edge or within 0.3 eV of it. A random sample of defects was repeated, across some tens of amorphous oxides of In or Sn with various other cations. Against the RPA at the same structures, 227 barriers differed by 14% of their mean in r²SCAN, 8% in HSE06, 7% in DD-PBE0 and 18% in HISS (root mean squares). On average r²SCAN's were 7% lower, and HISS's 7% higher. The following tests are of the same methods in amorphous In–Ga–Zn oxides, and not in this film. Converged again in cells eight times as large, in r²SCAN at the lower cutoff, 61 barriers moved by 0.10 eV (root mean square; 12% of their mean), and most where the defect rearranges the film widely. Nine more had saddles whose filled level lay over r²SCAN's conduction edge or within 0.3 eV of it, and at least four of those ionised. Even with their electrons kept at the defect, the nine fell by 25% on average (17% in HSE06 at those structures), and two by over 75%. Nothing that this method gives for defects in this film has been checked against measurements. Against six measured amorphous oxides with Sn or Mg, HSE06's gaps were on average 31% too narrow, and HISS's and DD-PBE0's 12 and 15% off (root mean squares). What follows is of the same method in oxides of In, Ga and Zn alone. We found no measured barrier or rate that is known to be this defect's, so these values are unchecked. Models of films' anneals and transistors' drift that were built on like calculations have missed their tests against measurements."], "members": [{"member": "cell 1, site 140 (In2Ta)", "note": "Its own metals are In3.", "r²SCAN": 0.23, "HSE06": 0.16, "DD-PBE0": 0.17, "HISS": 0.12, "HSE06, relaxed": 0.19}, {"member": "cell 1, site 69 (In2Ta)", "note": "Its own metals are In3Ta. Its defect led to a lower form of the cell.", "r²SCAN": 0.25, "HSE06": 0.28, "DD-PBE0": 0.28, "HISS": 0.35, "HSE06, relaxed": 0.28}, {"member": "cell 2, site 78 (In3)", "r²SCAN": 0.76, "HSE06": 0.75, "DD-PBE0": 0.75, "HISS": 0.71, "HSE06, relaxed": 0.76}, {"member": "cell 2, site 88 (In3)", "note": "Its defect led to a lower form of the cell.", "r²SCAN": 0.71, "HSE06": 0.91, "DD-PBE0": 0.9, "HISS": 1.19, "HSE06, relaxed": 0.87}, {"member": "cell 3, site 96 (In2Ta2)", "note": "Its own metals are In2Ta.", "r²SCAN": 0.85, "HSE06": 0.7, "DD-PBE0": 0.71, "HISS": 0.53, "HSE06, relaxed": 0.72}, {"member": "cell 3, site 99 (In4)", "note": "Its own metals are In3Ta.", "r²SCAN": 0.24, "HSE06": 0.08, "DD-PBE0": 0.09, "HISS": -0.04, "HSE06, relaxed": 0.09}, {"member": "cell 4, site 72 (In4)", "note": "Its own metals are In2Ta.", "r²SCAN": 0.71, "HSE06": 0.89, "DD-PBE0": 0.88, "HISS": 1.04, "HSE06, relaxed": 0.9}, {"member": "cell 4, site 99 (In3Ta)", "note": "Its own metals are In2Ta.", "r²SCAN": 0.26, "HSE06": 0.37, "DD-PBE0": 0.36, "HISS": 0.57}, {"member": "cell 5, site 101 (In2Ta)", "note": "Its defect led to a lower form of the cell.", "r²SCAN": 0.55, "HSE06": 0.57, "DD-PBE0": 0.57, "HISS": 0.63, "HSE06, relaxed": 0.57}, {"member": "cell 5, site 77 (In3)", "r²SCAN": 0.45, "HSE06": 0.48, "DD-PBE0": 0.48, "HISS": 0.56, "HSE06, relaxed": 0.52}, {"member": "cell 6, site 86 (In2Ta)", "note": "Its own metals are In3Ta. Its defect led to a lower form of the cell.", "r²SCAN": 0.44, "HSE06": 0.45, "DD-PBE0": 0.44, "HISS": 0.45, "HSE06, relaxed": 0.46}, {"member": "cell 6, site 93 (In2Ta)", "note": "Its own metals are In4.", "r²SCAN": 0.74, "HSE06": 0.94, "DD-PBE0": 0.93, "HISS": 1.22, "HSE06, relaxed": 0.92}], "agreement": {"margin": 0.05, "all methods": {"on_each_member's_sign": {"agree": 11, "disagree": 0, "too_close_to_tell": 1}, "on_each_pair's_order": {"agree": 43, "disagree": 6, "too_close_to_tell": 17}}, "HSE06 against r²SCAN": {"on_each_member's_sign": {"agree": 12, "disagree": 0}, "on_each_pair's_order": {"agree": 49, "disagree": 3, "too_close_to_tell": 14}, "mean_difference": 0.0325, "mean_absolute_difference_as_percent_of_the_mean_size": 18.9, "mean_absolute_difference_in_changes_between_members_as_percent_of_their_mean_size": 52.7}, "DD-PBE0 against r²SCAN": {"on_each_member's_sign": {"agree": 12, "disagree": 0}, "on_each_pair's_order": {"agree": 49, "disagree": 3, "too_close_to_tell": 14}, "mean_difference": 0.0308, "mean_absolute_difference_as_percent_of_the_mean_size": 17.6, "mean_absolute_difference_in_changes_between_members_as_percent_of_their_mean_size": 49.6}, "HISS against r²SCAN": {"on_each_member's_sign": {"agree": 11, "disagree": 0, "too_close_to_tell": 1}, "on_each_pair's_order": {"agree": 44, "disagree": 6, "too_close_to_tell": 16}, "mean_difference": 0.095, "mean_absolute_difference_as_percent_of_the_mean_size": 43.0, "mean_absolute_difference_in_changes_between_members_as_percent_of_their_mean_size": 115.2}, "HSE06, relaxed against r²SCAN": {"on_each_member's_sign": {"agree": 11, "disagree": 0}, "on_each_pair's_order": {"agree": 40, "disagree": 3, "too_close_to_tell": 12}, "mean_difference": 0.0318, "mean_absolute_difference_as_percent_of_the_mean_size": 16.7, "mean_absolute_difference_in_changes_between_members_as_percent_of_their_mean_size": 49.5}}}, {"quantity": "the barrier of the lowest hop found at charge 0 (the vacancy moves), in eV", "methods_and_checks": ["Plane-wave PAW DFT, in periodic amorphous cells of 52 to 72 metal atoms that a learned potential quenched and r²SCAN relaxed. r²SCAN found the structures, and the hybrids are single points there. DD-PBE0 has 1/ε∞ of exact exchange, and HISS is a double range-separated hybrid. \"HSE06, relaxed\" is no single point, but has each structure converged again in HSE06. At each charge DFT relaxed starting structures about the site, and for a full shell that stayed there a learned potential proposed more. The lowest form at the site was taken, which needn't be the lowest in the cell. Where hops were searched, it then settled, step by step, into any lower minimum that it reaches with its electrons kept, either over less than 0.2 eV or, if that minimum is no hop away, by a way no higher than its lowest hop. Values are for the settled form unless they say otherwise. No search was made for single electrons on one or two Ta ions, which r²SCAN may not hold. A vacancy lies at that O site of the perfect film which is left over when all O are matched to those by the least movement, so it can move while trapped electrons stay on some of the same metals. An ionised one often settles at another site, and its main level then includes that move. Annealing, which wasn't done, would let an ionised one find lower sites and the glass close up further about it, and so raise its levels. Where no other start held two electrons, some moved metals or an O by 1 to 3 Å to make room for them, and how fast such a form arises is unknown. A hop moves an O or H by over 1.5 Å to another site, or changes what an H is bonded to. It keeps any trapped electrons at every minimum and saddle on its way, and in r²SCAN has a barrier back of at least 0.15 eV. Its barrier is r²SCAN's highest saddle over the start, with no zero-point energy or correction for images. Where it has several, those within 0.1 eV of that one were tested too, and some lower ones, as where its prefactor is large. Its rate adds the waiting time over any of them that lengthens the wait by a quarter or more in some method. An untested one may still be the slowest. A rate is along that one way, and counts no time in any minimum but the start. A hop's end may fall further. A single hop may be undone, so these aren't the activation energies of diffusion. A hop is a site's lowest of its sort in r²SCAN, even where the defect would sooner ionise. A site has no value where none of that sort was converged, and may have none where its search suggests a lower one, so those that have one needn't be typical. Nor has it one in a method in which the hop is shallow, with a filled level at its start or a counted saddle over the conduction edge or within 0.3 eV of it. A random sample of defects was repeated, across some tens of amorphous oxides of In or Sn with various other cations. Against the RPA at the same structures, 227 barriers differed by 14% of their mean in r²SCAN, 8% in HSE06, 7% in DD-PBE0 and 18% in HISS (root mean squares). On average r²SCAN's were 7% lower, and HISS's 7% higher. The following tests are of the same methods in amorphous In–Ga–Zn oxides, and not in this film. Converged again in cells eight times as large, in r²SCAN at the lower cutoff, 61 barriers moved by 0.10 eV (root mean square; 12% of their mean), and most where the defect rearranges the film widely. Nine more had saddles whose filled level lay over r²SCAN's conduction edge or within 0.3 eV of it, and at least four of those ionised. Even with their electrons kept at the defect, the nine fell by 25% on average (17% in HSE06 at those structures), and two by over 75%. Nothing that this method gives for defects in this film has been checked against measurements. Against six measured amorphous oxides with Sn or Mg, HSE06's gaps were on average 31% too narrow, and HISS's and DD-PBE0's 12 and 15% off (root mean squares). What follows is of the same method in oxides of In, Ga and Zn alone. We found no measured barrier or rate that is known to be this defect's, so these values are unchecked. Models of films' anneals and transistors' drift that were built on like calculations have missed their tests against measurements."], "members": [{"member": "cell 2, site 88 (In3)", "note": "Its defect led to a lower form of the cell. In r²SCAN it would probably ionise first.", "r²SCAN": 2.14, "HSE06": 2.04, "DD-PBE0": 2.05, "HISS": 2.09, "HSE06, relaxed": 2.02}, {"member": "cell 4, site 72 (In4)", "note": "In r²SCAN it would probably ionise first.", "DD-PBE0": 1.72, "HISS": 1.96}, {"member": "cell 5, site 77 (In3)", "note": "In r²SCAN it would probably ionise first.", "DD-PBE0": 2.01}], "agreement": {"margin": 0.05, "all methods": {"on_each_member's_sign": {"agree": 2, "disagree": 0}, "on_each_pair's_order": {"agree": 1, "disagree": 0}}, "HISS against DD-PBE0": {"on_each_member's_sign": {"agree": 2, "disagree": 0}, "on_each_pair's_order": {"agree": 1, "disagree": 0}, "mean_difference": 0.14, "mean_absolute_difference_as_percent_of_the_mean_size": 7.4, "mean_absolute_difference_in_changes_between_members_as_percent_of_their_mean_size": 60.6}}}]}